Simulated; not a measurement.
{"material": "amorphous SiO₂/largely crystalline HfO₂ with an oxide layer of 50% Be and 50% Ho, at 10.9×10¹⁴ cations/cm²", "family": "thinner and thicker dipole layers between amorphous silica and largely crystalline hafnia", "design": {"dopant": "Ho", "codopant": "Be", "share": 50, "cations": 12}, "added_cations_1e14_per_cm2": {"Be": 5.44, "Ho": 5.44}, "method": "Learned potentials made this structure. NEP89 quenched the two films, and PET-MAD relaxed them, and then, with every mass set to 25 u, melted the middle of the stack at 5000 K, held it at 3200 K for 4.5 ps, cooled it to 1400 K in 9 ps and then to 100 K, and relaxed it. r²SCAN in our DFT code at 500 eV (PAW, Γ point, dipole correction) then relaxed it for up to 12 steps, towards 0.12 eV/Å. Atoms tagged 0 stayed where the potentials put them, and those tagged 2 moved as one body. The undoped stacks' and crystalline oxides' values were calculated beforehand in our DFT code, with the same PAW files. A threshold shift is the vacuum step of a blank, which is the same stack with a layer of HfO₂, less this stack's. The learned potential is poor for open 4f shells, so it melted Y in place of Ho, and only the DFT relaxation tells the two apart. There Ho is trivalent, with its 4f electrons held in the core, so their levels are left out of the gap. The blank's layer has as many cations as this one. What HSE06 adds to the blank is taken from a blank with eight. No cell was tested for whether bonds still join the silica to the hafnia.", "check_against_measurements": "At this dose the method failed its check. With La, Al and Y, mean shifts from the blank were 0.37 V off, where predicting no shift gives 0.29, though the three came out in the measured order. From the stack with no layer, which wasn't the check's zero, they were 0.20 V off. The measured values were interpolated or scaled from other doses, and the other elements and quantities are unchecked at this one. No measured shift was compared for Be. No measured shift was compared for Ho.", "limits": "There is no silicon channel, gate metal or fixed charge, and the layer was put at the interface by hand. The potentials have no explicit long-range electrostatics. PET-MAD's energies favour large dipoles more than r²SCAN's do, so it probably exaggerates differences between layers. The slab's free faces can set its gap. The melt's height is fixed by an assumed volume for each oxide, which the added thickness mostly repeats.", "note": "This is one small glass. Its step scatters from glass to glass by 0.6 to 1.2 V, depending on the layer, so only the mean of many is a prediction. A state's shares are as our DFT code divides it among the atoms, and another division would give other shares.", "caution": "Some of these results are doubtful; see the notes after them.", "zero_of_the_shifts": "The blank only adds HfO₂ to HfO₂, which should shift nothing, yet its vacuum step lies 0.41 ± 0.05 V from that of the stack with no layer, for an unknown cause. So the zero of these shifts is unsure by about that much, and those from the blank were mostly more negative than the measured ones. This layer's mean shift is negative from the blank and positive from the stack with no layer, so the calculation doesn't show which way it moves a threshold.", "threshold_shift_of_all_cells_V": {"mean": -0.375, "standard_error": 0.075, "cells": 128, "mean_from_the_stack_with_no_layer": 0.035}, "r2SCAN": {"vacuum_step_hafnia_less_silica_eV": -1.647, "slab_gap_eV": 4.197, "highest_filled_state_shares": {"O": 0.95, "Si": 0.01, "Hf": 0.02, "Be": 0.01, "Ho": 0.01}, "lowest_empty_state_shares": {"O": 0.39, "Si": 0.0, "Hf": 0.61, "Be": 0.0, "Ho": 0.0}, "threshold_shift_V": -0.632, "largest_force_left_eV_per_angstrom": 0.09, "dopants": {"Be": {"effective_coordination_number": 3.23, "oxygen_bond_angstrom": 1.581, "share_of_its_oxygens_on_Si": 0.41, "share_of_its_oxygens_on_Hf": 0.53}, "Ho": {"effective_coordination_number": 5.97, "oxygen_bond_angstrom": 2.302, "share_of_its_oxygens_on_Si": 0.5, "share_of_its_oxygens_on_Hf": 0.53}}, "Si_O_Si_bridges": 39, "oxygens_on_one_Si": 18, "O_O_bonds": 0}, "structure_from_the_learned_potentials": {"cell_angstrom": [10.5, 10.5, 30.0], "elements": "O O O Si O O Si O O Si Si Si O O Si Si O Si O Si O Si Si Si O O Si O Si O O O Si Si O O Si O O Si O O Si O O O O O O O O O O Si O Si Si O O Si O O O O O O O O Si O O O O Hf Hf O O O O O O O O Hf Hf O O Hf O O O Hf O O O O Hf Hf O O O O Hf O Hf O O O Hf O Hf Hf O O O O O Hf Hf Hf O O O Hf Hf O O Hf O Hf O O O Hf O Hf O O O O Hf O Hf O O O Be Be Be Be O O Be Be O O Ho O Ho O Ho O O O O Ho O Ho O Ho O", "tags": "011011110011110001000010000011011101011110111101000011001110011110001010212112212221211212111111112222111222212212111221122122111222221121122211111111111111111111111111111", "positions_angstrom": [[9.99, 1.163, 5.622], [4.606, 3.168, 11.012], [2.956, 0.023, 18.708], [6.334, 0.602, 7.412], [0.628, 9.946, 11.595], [8.991, 10.242, 13.312], [6.218, 2.801, 11.323], [3.576, 1.069, 12.207], [8.33, 4.993, 8.115], [7.31, 4.896, 9.379], [1.171, 2.848, 9.053], [3.706, 7.572, 9.612], [8.647, 0.145, 10.791], [0.2, 3.42, 10.206], [10.016, 8.405, 8.003], [2.273, 7.023, 7.232], [2.165, 5.665, 6.334], [6.328, 7.35, 10.98], [5.89, 4.426, 8.698], [10.462, 2.546, 6.412], [2.137, 4.033, 8.404], [7.879, 7.685, 6.189], [1.896, 4.75, 15.239], [8.198, 4.75, 6.498], [9.816, 9.944, 7.502], [5.176, 10.099, 6.86], [4.969, 8.501, 7.082], [7.59, 0.715, 6.394], [8.131, 0.27, 17.309], [7.169, 6.407, 9.954], [8.616, 7.689, 7.627], [3.085, 0.323, 15.093], [7.853, 6.993, 13.74], [1.037, 8.586, 10.796], [2.608, 6.528, 8.757], [4.205, 9.324, 13.444], [9.007, 10.452, 6.177], [1.39, 5.819, 14.068], [10.129, 2.288, 12.642], [7.145, 10.461, 10.363], [10.351, 4.911, 12.256], [3.49, 7.952, 6.638], [3.008, 9.21, 14.553], [6.928, 6.876, 12.415], [6.224, 1.213, 10.87], [2.005, 3.097, 12.077], [8.546, 9.016, 5.425], [7.354, 3.733, 10.524], [6.987, 0.029, 8.777], [0.841, 7.789, 7.282], [8.214, 6.169, 5.655], [1.482, 3.083, 6.051], [4.71, 7.034, 10.801], [3.232, 2.315, 11.197], [6.249, 7.796, 6.344], [5.566, 3.624, 7.3], [0.341, 6.307, 12.919], [6.605, 8.98, 10.921], [10.436, 8.36, 9.587], [2.477, 4.132, 6.819], [10.492, 2.224, 7.994], [9.201, 1.456, 17.589], [2.353, 1.949, 9.832], [2.601, 8.622, 10.232], [1.479, 9.142, 14.093], [5.664, 2.043, 7.612], [4.088, 3.887, 6.671], [4.992, 8.235, 8.671], [0.363, 3.454, 11.803], [6.736, 4.058, 6.251], [0.976, 7.274, 11.791], [9.41, 3.754, 6.068], [3.566, 0.404, 22.561], [8.64, 0.496, 20.464], [2.153, 5.66, 23.046], [7.088, 3.425, 18.808], [2.279, 9.182, 20.829], [8.774, 2.162, 24.525], [8.776, 9.158, 24.526], [5.118, 7.101, 19.379], [1.038, 0.411, 22.76], [6.289, 3.912, 22.761], [0.716, 9.162, 24.572], [8.87, 7.075, 20.504], [10.07, 0.41, 24.153], [10.352, 10.479, 19.465], [8.858, 9.315, 17.077], [2.154, 9.16, 23.046], [0.73, 4.747, 16.388], [8.775, 5.662, 24.528], [8.65, 3.429, 15.479], [8.525, 3.875, 20.07], [4.58, 2.315, 19.875], [4.918, 9.455, 20.441], [9.962, 5.452, 20.26], [7.273, 0.612, 15.982], [3.542, 7.547, 20.437], [10.369, 2.84, 16.345], [8.817, 7.405, 22.568], [3.524, 9.158, 24.519], [8.818, 0.406, 22.57], [0.715, 2.162, 24.574], [2.632, 0.951, 16.972], [7.825, 9.124, 20.883], [3.274, 3.926, 20.371], [6.29, 0.413, 22.76], [3.564, 3.908, 22.562], [1.036, 3.91, 22.758], [4.817, 7.41, 24.147], [1.55, 3.952, 19.45], [7.406, 9.162, 23.053], [2.152, 2.162, 23.045], [5.779, 8.619, 17.274], [5.963, 2.161, 24.574], [2.469, 7.404, 18.66], [6.076, 5.058, 16.953], [9.302, 6.684, 16.824], [4.817, 0.41, 24.146], [10.07, 3.91, 24.152], [3.751, 0.573, 20.453], [10.444, 1.095, 15.168], [1.039, 7.41, 22.76], [6.29, 7.412, 22.762], [8.063, 5.105, 16.553], [4.817, 3.91, 24.147], [5.964, 5.66, 24.575], [9.389, 4.185, 18.013], [6.329, 8.709, 19.143], [7.638, 2.126, 20.974], [7.404, 2.162, 23.052], [3.522, 2.159, 24.516], [3.524, 5.662, 24.517], [0.717, 5.66, 24.572], [10.069, 7.41, 24.152], [2.189, 2.073, 20.927], [1.271, 9.137, 18.817], [3.566, 7.406, 22.561], [4.085, 4.724, 18.746], [10.261, 7.786, 19.02], [8.814, 3.909, 22.57], [7.405, 5.661, 23.054], [5.964, 9.163, 24.574], [5.337, 3.409, 18.001], [10.004, 2.303, 20.026], [3.702, 8.289, 15.678], [3.253, 5.252, 15.888], [4.78, 0.123, 12.788], [7.533, 9.718, 13.336], [10.384, 1.377, 18.647], [8.985, 7.847, 17.789], [7.55, 5.601, 20.934], [7.362, 0.113, 18.77], [0.964, 2.751, 20.156], [9.643, 10.338, 11.851], [7.553, 5.845, 14.764], [4.327, 1.959, 17.051], [10.124, 9.338, 15.199], [7.815, 7.406, 18.82], [4.362, 6.626, 17.183], [2.687, 5.792, 20.977], [0.573, 5.686, 18.378], [1.25, 9.695, 16.937], [6.657, 2.927, 12.848], [7.452, 8.487, 14.333], [9.513, 7.118, 13.51], [8.113, 1.874, 13.94], [1.674, 3.108, 14.921], [5.706, 9.561, 15.335], [1.113, 1.959, 17.778], [1.491, 1.231, 13.537], [6.314, 0.172, 13.388]]}, "structure_after_r2SCAN": {"cell_angstrom": [10.5, 10.5, 30.0], "elements": "O O O Si O O Si O O Si Si Si O O Si Si O Si O Si O Si Si Si O O Si O Si O O O Si Si O O Si O O Si O O Si O O O O O O O O O O Si O Si Si O O Si O O O O O O O O Si O O O O Hf Hf O O O O O O O O Hf Hf O O Hf O O O Hf O O O O Hf Hf O O O O Hf O Hf O O O Hf O Hf Hf O O O O O Hf Hf Hf O O O Hf Hf O O Hf O Hf O O O Hf O Hf O O O O Hf O Hf O O O Be Be Be Be O O Be Be O O Ho O Ho O Ho O O O O Ho O Ho O Ho O", "tags": "011011110011110001000010000011011101011110111101000011001110011110001010212112212221211212111111112222111222212212111221122122111222221121122211111111111111111111111111111", "positions_angstrom": [[9.99, 1.163, 5.622], [4.555, 3.183, 11.007], [2.717, 0.099, 18.648], [6.334, 0.602, 7.412], [0.59, 9.975, 11.581], [8.907, 10.24, 13.291], [6.166, 2.807, 11.301], [3.506, 1.098, 12.225], [8.33, 4.993, 8.115], [7.31, 4.896, 9.379], [1.158, 2.858, 9.05], [3.693, 7.58, 9.61], [8.607, 0.183, 10.795], [0.174, 3.447, 10.183], [10.016, 8.405, 8.003], [2.273, 7.023, 7.232], [2.165, 5.665, 6.334], [6.311, 7.347, 10.963], [5.89, 4.426, 8.698], [10.462, 2.546, 6.412], [2.137, 4.033, 8.404], [7.879, 7.685, 6.189], [1.732, 4.765, 15.254], [8.198, 4.75, 6.498], [9.816, 9.944, 7.502], [5.176, 10.099, 6.86], [4.969, 8.501, 7.082], [7.59, 0.715, 6.394], [7.925, 0.266, 17.245], [7.156, 6.414, 9.932], [8.616, 7.689, 7.627], [2.914, 0.345, 15.086], [7.791, 6.963, 13.732], [1.01, 8.609, 10.799], [2.608, 6.528, 8.757], [4.084, 9.362, 13.449], [9.007, 10.452, 6.177], [1.334, 5.814, 14.032], [10.058, 2.304, 12.627], [7.111, 10.472, 10.363], [10.287, 4.933, 12.22], [3.49, 7.952, 6.638], [2.865, 9.238, 14.542], [6.892, 6.841, 12.393], [6.168, 1.222, 10.836], [1.935, 3.105, 12.083], [8.546, 9.016, 5.425], [7.329, 3.736, 10.528], [6.987, 0.029, 8.777], [0.841, 7.789, 7.282], [8.214, 6.169, 5.655], [1.482, 3.083, 6.051], [4.692, 7.036, 10.796], [3.179, 2.336, 11.206], [6.249, 7.796, 6.344], [5.566, 3.624, 7.3], [0.279, 6.32, 12.901], [6.599, 8.977, 10.928], [10.42, 8.365, 9.586], [2.477, 4.132, 6.819], [10.492, 2.224, 7.994], [8.987, 1.457, 17.515], [2.315, 1.952, 9.842], [2.58, 8.624, 10.235], [1.338, 9.158, 14.08], [5.664, 2.043, 7.612], [4.088, 3.887, 6.671], [4.992, 8.235, 8.671], [0.293, 3.469, 11.784], [6.736, 4.058, 6.251], [0.925, 7.3, 11.795], [9.41, 3.754, 6.068], [3.289, 0.503, 22.513], [8.379, 0.585, 20.415], [1.876, 5.76, 22.998], [6.879, 3.575, 18.633], [2.004, 9.276, 20.778], [8.497, 2.261, 24.477], [8.499, 9.257, 24.478], [4.871, 7.197, 19.38], [0.761, 0.51, 22.712], [6.012, 4.011, 22.713], [0.439, 9.261, 24.524], [8.608, 7.148, 20.459], [9.793, 0.509, 24.104], [10.092, 10.531, 19.44], [8.66, 9.315, 17.013], [1.877, 9.26, 22.998], [0.465, 4.801, 16.291], [8.498, 5.761, 24.48], [8.421, 3.384, 15.479], [8.282, 3.945, 19.988], [4.312, 2.419, 19.82], [4.646, 9.573, 20.402], [9.679, 5.518, 20.169], [7.084, 0.581, 15.902], [3.271, 7.637, 20.392], [10.17, 2.876, 16.319], [8.54, 7.504, 22.52], [3.247, 9.257, 24.471], [8.541, 0.505, 22.521], [0.438, 2.261, 24.525], [2.399, 1.035, 16.923], [7.546, 9.22, 20.853], [2.99, 4.037, 20.321], [6.013, 0.512, 22.712], [3.288, 4.007, 22.514], [0.76, 4.01, 22.71], [4.54, 7.51, 24.099], [1.295, 4.052, 19.369], [7.129, 9.261, 23.005], [1.875, 2.261, 22.997], [5.55, 8.705, 17.256], [5.686, 2.26, 24.526], [2.232, 7.491, 18.612], [5.785, 5.162, 16.877], [9.033, 6.622, 16.915], [4.54, 0.509, 24.098], [9.793, 4.009, 24.104], [3.477, 0.679, 20.397], [10.321, 1.131, 15.14], [0.762, 7.509, 22.711], [6.014, 7.511, 22.714], [7.799, 5.05, 16.577], [4.54, 4.009, 24.098], [5.687, 5.759, 24.526], [9.217, 4.156, 17.97], [6.069, 8.806, 19.127], [7.367, 2.225, 20.899], [7.127, 2.261, 23.004], [3.246, 2.258, 24.468], [3.247, 5.761, 24.469], [0.44, 5.759, 24.524], [9.793, 7.509, 24.103], [1.91, 2.16, 20.863], [1.022, 9.207, 18.775], [3.29, 7.505, 22.513], [3.86, 4.86, 18.756], [10.021, 7.848, 18.988], [8.538, 4.008, 22.521], [7.128, 5.76, 23.006], [5.687, 9.262, 24.525], [5.051, 3.534, 17.948], [9.746, 2.359, 19.97], [3.552, 8.288, 15.641], [3.027, 5.273, 16.006], [4.693, 0.139, 12.779], [7.452, 9.695, 13.288], [10.122, 1.404, 18.602], [8.741, 7.878, 17.775], [7.287, 5.682, 20.882], [7.138, 0.168, 18.7], [0.726, 2.8, 19.999], [9.6, 10.363, 11.847], [7.458, 5.831, 14.768], [4.046, 2.092, 17.016], [9.996, 9.423, 15.167], [7.554, 7.508, 18.803], [4.124, 6.716, 17.2], [2.395, 5.889, 20.934], [0.288, 5.756, 18.289], [1.016, 9.749, 16.89], [6.588, 2.914, 12.83], [7.368, 8.464, 14.298], [9.444, 7.098, 13.514], [7.988, 1.837, 13.929], [1.558, 3.11, 14.964], [5.601, 9.472, 15.252], [0.874, 2.006, 17.802], [1.41, 1.294, 13.536], [6.23, 0.143, 13.343]]}, "notes_on_the_results": {"known_limit": "Where our DFT code holds a lanthanide's 4f shell in the core, it uses pslibrary's PAW files with an added f projector. That projector was set by agreement with VASP, so a repeat in VASP isn't wholly independent. "}, "run_times": ["melt and quench of 2 cells with the learned potential PET-MAD, 64 runs (171 atoms): 2,297 to 5,352 s each on 4 vCPUs (AMD EPYC, Intel Xeon).", "r²SCAN relaxation in our DFT code, 128 runs (171 atoms): 134 to 730 s each on 16 vCPUs (AMD EPYC, Intel Xeon).", "HSE06 single point in our DFT code, 4 runs (171 atoms): 404 to 484 s each on 16 vCPUs (AMD EPYC)."]}